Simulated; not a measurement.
{"formula": "MnAgZn", "space_group": "P4/nmm", "property": "magnetic ground state among collinear orders", "method": {"name": "r²SCAN", "program": "dft", "known_error": "On metals of V to Ni other than oxides and halides in our tests, it told rightly whether a magnet has a net moment or is an antiferromagnet in 82 of 96, made strong magnets' net moments 14% too large on average, and gave moments to 13 of 22 that have no magnetic order. Its competing phases and elements may have used any of our builds. Put on one zero, their energies agreed within 0.13 meV per atom in nine of ten, but about one magnetic run in fifty ended in another state."}, "notes": ["The moments are spins alone, and a site's is that within a sphere whose radius is about 0.4 of its atom's shortest bond.", "Plain r²SCAN's moments in the antiferromagnetic metals that we tested were about right where the measured ones are large, but 1 to 2 μB too high where those are about 2 μB or less. Plain r²SCAN also gives moments, small or large, to many metals that have no magnetic order.", "r²SCAN's large moments on Mn made several metals' volumes over 5% too large in our tests."], "caution": "Some of these results are doubtful; see the notes after them.", "values": {"magnetic_order": "antiferromagnetic", "kind_of_order_is_decided_in_this_method": true, "net_moment_μB_per_formula_unit": 0.0, "site_moments_μB": {"Mn": [3.76, -3.76], "Zn": [0.05, -0.05]}, "list_of_orders": [{"order": "the ground state's order (spins opposed in all of the Mn–Mn pairs at 2.70 Å and all at 9.37 Å)", "energy_meV_per_magnetic_atom": -66}, {"order": "spins opposed in all of the Mn–Mn pairs at 2.70 Å and none at 9.37 Å", "energy_meV_per_magnetic_atom": -60}, {"order": "spins opposed in 3/4 of the Mn–Mn pairs at 2.70 Å and 1/4 at 9.37 Å", "energy_meV_per_magnetic_atom": -14.6}, {"order": "spins opposed in 1/4 of the Mn–Mn pairs at 2.70 Å and 3/4 at 9.37 Å", "energy_meV_per_magnetic_atom": -10.9}, {"order": "parallel spins", "energy_meV_per_magnetic_atom": 0}]}, "structure": {"origin_choice": 2, "cell": {"a": 2.912, "c": 10.803}, "sites": [["Mn", "2c", 0.25, 0.25, 0.0791], ["Ag", "2c", 0.25, 0.25, 0.4044], ["Zn", "2c", 0.25, 0.25, 0.7631]], "relaxed_in": "r²SCAN", "starting_structure": "a calculated one from the Alexandria database"}, "ground_state": {"method": "r²SCAN", "program": "dft", "energy_above_hull_meV_per_atom": 34}, "notes_on_the_results": {"notes": ["By their coarse meshes of k-points, the list's energies can be several meV off.", "Spins are opposed in all of the Mn–Mn pairs at 2.68 Å and in none at 2.91 Å. The spins form alternating (001) layers, 1.7 to 9.1 Å apart.", "This is the lowest state found from eight collinear starts. The list's distances and energies, per Mn, are from rougher runs with fewer k-points, on the structure relaxed from parallel spins. With the two compared states relaxed and with the full k-points, this state lies 62 meV per Mn below parallel spins. The list leaves out further states, from −7.0 up."]}}